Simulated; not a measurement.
{"kind": "a ferroelectric domain wall's energy and its barrier to moving", "material": "Hf₀.₅Zr₀.₅O₂ (ordered, in planes that alternate along c)", "phase": "the polar orthorhombic phase (Pca2₁), with its long axis a, its polar and spacer layers of oxygen stacked along b, and its polar axis c. Its non-polar parent is taken as the cubic fluorite", "condition": "on its own relaxed lattice", "wall": "180° wall on (010), with the tetragonal pattern reversed and the polar layers in register, which is locally Pbca", "domains": "B is A under the operation (a,b,−c) about a cation's site of the cubic fluorite. The tetragonal pattern is the oxygen columns' alternating shift along a.", "route": "As the wall moves, the threefold oxygens pass through the cations' plane, into the next tetrahedron along c. A layer that is half switched shears towards the monoclinic phase, and isn't counted as a form of this wall.", "method": "Plane-wave PAW DFT at 0 K, with no applied field and no zero-point energy, in our DFT code, whose builds are named with the runs below. The main method is r²SCAN+rVV10, on whose forces the structures were relaxed. The periodic cell has 132 sites and two walls, and is 55 Å long. Its first two vectors are the single domain's, and its third was free. The two domains were joined at a plane and relaxed, from 1 start. The learned potential PET-MAD then relaxed 15 shaken or shifted copies of one wall, and found no other low form that passed our tests, which bar a sheared one. The step is a climbing elastic band of 9 images, on which one wall moves by 5.04 Å to its next like place, everywhere at once. PET-MAD relaxed 4 starting paths, and DFT 2 of them, with steps that the potential proposed. The barrier counts from the wall's own form, and a band can pass a monoclinic layer that lies lower than its images show. For those starts and steps, a rough term for long-range electric fields was added to the potential. All that was done again in r²SCAN and PBEsol, each from its own relaxed crystal. The values in LDA and HSE06 are single points on the main method's structures, stretched to each one's own lattice, which tend to agree better than separate relaxations would. Our DFT code's energies are on a 4×4×1 k-mesh through Γ, where the relaxations had it shifted, at a cutoff of 540 eV (510 in HSE06). Its search for lower electronic states was on for each of those points, which were closed shells, without spin. A real wall moves far more easily, by small nuclei and with the help of heat.", "numerical_checks": "In a few early wurtzites and PbTiO₃, VASP's wall energies and barriers on the same structures lay within 3% of these. In 19 walls a search three times as wide changed no energy by over 0.1%, and lowered no barrier by over 3.4 mJ/m² (7%). In short cells of 17 wurtzites and PbTiO₃ the RPA's wall energies lay 3 to 14% over r²SCAN's, and its barriers within 9%. In AgI, CuI and CuBr its energies were 25 to 290% higher, and its barriers up to 41%. In nine fluorites its energies lay within 3%, but for the Pbca wall's, which were about 10 mJ/m² (35 to 71%) lower, and its barriers were up to 54% higher. In longer cells GaN's values moved by under 1%, and the energy and barrier of PbTiO₃'s 90° wall by 1.5 and 11%.", "series": ["Domain walls in Hf₀.₅Zr₀.₅O₂ (ordered, in planes that alternate along c), on its own relaxed lattice, changing the wall", "The 180° wall on (010), with the tetragonal pattern reversed and the polar layers in register, which is locally Pbca, moving so that the threefold oxygens pass through the cations' plane, into the next tetrahedron along c, in bulk Hf₀.₅Zr₀.₅O₂ (ordered, in planes that alternate along c) that is strained across its polar axis, changing the biaxial strain", "The 180° wall on (010), with the tetragonal pattern reversed and the polar layers in register, which is locally Pbca, moving so that the threefold oxygens pass through the cations' plane, into the next tetrahedron along c, in crystals of the fluorite family on their own lattices, changing the crystal"], "lab_check": "No measured wall energy, barrier or binding energy was found for HfO₂ or ZrO₂, so these values are unchecked. Of the first twelve 180° walls calculated in Hf₀.₅Zr₀.₅O₂, the main method's lowest is the one that is locally Pbca, which is the one that has been imaged (PMC8814215). That is a weak test, since earlier calculations agree. A preprint's line scans find more La at two of HfO₂'s walls than in the domains (arXiv:2603.15041), and our mark, set beforehand, was that La paired with a vacancy binds by over 0.05 eV at more than half of the walls. It does so at four of the six that were calculated, one of them by only 0.07 eV, and the other two give no binding, since the vacancy hops. That too is weak, as it tests only a sign, and our rule for telling a hop was settled after those runs.", "wall_energy_mJ_per_m2": {"r²SCAN+rVV10": -30.5, "r²SCAN": -19.2, "PBEsol": -24.1, "LDA": -32.0, "HSE06": -12.4}, "barrier_to_one_step_mJ_per_m2": {"r²SCAN+rVV10": 211.0, "r²SCAN": 217.1, "PBEsol": 209.3, "LDA": 223.4, "HSE06": 244.2}, "agreement": "The methods agree on the sign of the wall's energy, and span 61% of the largest value. The methods agree on the sign of the barrier, and span 14% of the largest value.", "frame": "The wall lies in the xy plane, with the domain A above it and B below, and a step moves it upwards, so that B grows. From the non-polar parent, A's cations are shifted against its anions towards +x, and B's towards −x, and at a 90° wall both towards +z as well. A row is a line of atoms along x.", "in_r²SCAN+rVV10": {"single_domain": {"lattice_Å": {"a": 5.251, "b": 5.039, "c": 5.063}, "change_of_polarisation_as_the_wall_passes_by_Berry_phases_µC_per_cm2": 134.4}, "expansion_across_the_wall_pm": -3, "offset_of_A's_cation_lattice_from_B's_along_x_and_y_pm": [-8, 0], "rows_across_the_wall": {"columns": "element, height above the wall (Å), shift along x (Å) from the middle of its four cations in the cubic parent", "rows": ["O -7.6 0.576", "O -7.6 0.578", "O -5.0 0.002", "O -5.0 0.001", "O -2.5 0.603", "O -2.5 0.615", "O 0.0 0.014", "O 0.0 -0.015", "O 2.5 -0.615", "O 2.5 -0.604", "O 5.0 -0.001", "O 5.0 -0.002", "O 7.6 -0.577", "O 7.6 -0.575"]}, "bonds_and_charges": {"about": "An ion's neighbours are the counter-ions within 1.27 times the mean of its three shortest bonds.", "in_a_domain": {"O": {"least_and_most_Bader_charge": [-1.36, -1.34]}, "Hf": {"ions_by_number_of_neighbours": {"7": 2}, "shortest_mean_longest_bond_Å": [2.032, 2.144, 2.233], "least_and_most_Bader_charge": [2.73, 2.73]}, "Zr": {"ions_by_number_of_neighbours": {"7": 2}, "shortest_mean_longest_bond_Å": [2.032, 2.159, 2.246], "least_and_most_Bader_charge": [2.69, 2.69]}}, "within_2.9_Å_of_the_wall": {"O": {"least_and_most_Bader_charge": [-1.36, -1.34]}, "Hf": {"ions_by_number_of_neighbours": {"7": 2}, "shortest_mean_longest_bond_Å": [2.033, 2.142, 2.212], "least_and_most_Bader_charge": [2.73, 2.73]}, "Zr": {"ions_by_number_of_neighbours": {"7": 2}, "shortest_mean_longest_bond_Å": [2.033, 2.158, 2.227], "least_and_most_Bader_charge": [2.69, 2.69]}}, "the_same_at_the_top_of_the_step": {"Hf": {"ions_by_number_of_neighbours": {"6": 1, "7": 2}, "shortest_mean_longest_bond_Å": [2.008, 2.133, 2.22], "least_and_most_Bader_charge": [2.72, 2.73]}, "Zr": {"ions_by_number_of_neighbours": {"6": 1, "7": 2}, "shortest_mean_longest_bond_Å": [2.008, 2.148, 2.232], "least_and_most_Bader_charge": [2.68, 2.69]}, "O": {"least_and_most_Bader_charge": [-1.36, -1.33]}}}, "step": {"wall's_area_in_the_cell_Å2": 26.6, "images'_energies_meV": [0, 11, 76, 249, 350, 38, 348, 190, 39, 10, 0], "share_of_the_step's_dipole_by_formal_charges": [0.0, 0.01, 0.06, 0.16, 0.27, 0.5, 0.73, 0.88, 0.97, 0.99, 1.0], "furthest_move": "O, by 1.23 Å", "order": "The cell's 2 moving rows go partly out of step.", "field_that_would_tilt_every_image_below_the_start_to_first_order_MV_per_cm": 14.0}}, "in_r²SCAN": {"lattice_Å": {"a": 5.266, "b": 5.051, "c": 5.078}, "change_of_polarisation_as_the_wall_passes_by_Berry_phases_µC_per_cm2": 137.3}, "in_PBEsol": {"lattice_Å": {"a": 5.242, "b": 5.034, "c": 5.056}, "change_of_polarisation_as_the_wall_passes_by_Berry_phases_µC_per_cm2": 134.1}, "band_edges": {"about": "On the k-mesh, with the potentials lined up in the middles of the domains.", "r²SCAN+rVV10": {"gap_of_a_single_domain_eV": 4.511, "gap_of_the_cell_with_walls_eV": 4.464, "shifts_of_its_valence_and_conduction_edges_eV": [-0.01, -0.06]}, "HSE06": {"gap_of_a_single_domain_eV": 5.624, "gap_of_the_cell_with_walls_eV": 5.576, "shifts_of_its_valence_and_conduction_edges_eV": [-0.01, -0.06]}}, "structure_in_r²SCAN+rVV10": {"about": "The atoms within 5.5 Å of the plane where the domains were joined, in Å.", "cell": [[5.063, 0.0, 0.0], [0.0, 5.251, 0.0], [0.0, 0.0, 55.366]], "atoms": ["O 1.304 1.391 -4.822", "O 3.850 1.231 -4.824", "O 1.303 4.019 -5.232", "O 3.850 3.853 -5.229", "Hf 0.046 2.796 -3.860", "Zr 2.577 -0.171 -3.853", "O -0.623 1.931 -2.140", "O 1.899 0.646 -2.111", "O -0.610 4.555 -2.881", "O 1.909 3.275 -2.906", "Hf 0.023 0.178 -1.157", "Zr 2.553 2.449 -1.163", "O 1.275 1.372 0.220", "O 3.822 1.255 0.223", "O 1.246 3.880 -0.226", "O 3.793 3.998 -0.223", "Hf -0.018 2.803 1.154", "Zr 2.515 -0.176 1.161", "O 0.616 1.929 2.878", "O 3.160 0.649 2.903", "O 0.629 4.556 2.137", "O 3.170 3.271 2.108", "Hf -0.040 0.170 3.857", "Zr 2.491 2.454 3.851", "O 1.219 1.227 5.227", "O 3.765 1.393 5.229", "O 1.218 3.855 4.821", "O 3.765 4.015 4.819"]}, "run_times": ["r²SCAN+rVV10 relaxation of the unit cell in our DFT code, with starts or steps proposed by the learned potential PET-MAD, and its Berry phases (12 atoms): 55 s on 8 vCPUs (AMD EPYC).", "r²SCAN+rVV10 relaxations and elastic bands of a clean wall in our DFT code, with starts or steps proposed by the learned potential PET-MAD (132 atoms): 6,273 s on 16 vCPUs (AMD EPYC).", "r²SCAN+rVV10 single points in our DFT code, with a search for lower electronic states (132 atoms): 1,066 s on 16 vCPUs (Intel Xeon).", "LDA relaxation of the unit cell in our DFT code, with starts or steps proposed by the learned potential PET-MAD, and its Berry phases (12 atoms): 55 s on 8 vCPUs (AMD EPYC).", "LDA single points in our DFT code, with a search for lower electronic states (132 atoms): 223 s on 16 vCPUs (AMD EPYC).", "HSE06 relaxation of the unit cell in our DFT code, with starts or steps proposed by the learned potential PET-MAD (12 atoms): 60 s on 8 vCPUs (AMD EPYC).", "HSE06 single points in our DFT code, with a search for lower electronic states (132 atoms): 142 s on one H200.", "r²SCAN relaxation of the unit cell in our DFT code, with starts or steps proposed by the learned potential PET-MAD, and its Berry phases (12 atoms): 61 s on 8 vCPUs (AMD EPYC).", "r²SCAN relaxations and elastic bands of a clean wall in our DFT code, with starts or steps proposed by the learned potential PET-MAD (132 atoms): 5,606 s on 16 vCPUs (AMD EPYC).", "r²SCAN single points in our DFT code, with a search for lower electronic states (132 atoms): 848 s on 16 vCPUs (AMD EPYC).", "PBEsol relaxation of the unit cell in our DFT code, with starts or steps proposed by the learned potential PET-MAD, and its Berry phases (12 atoms): 62 s on 8 vCPUs (AMD EPYC).", "PBEsol relaxations and elastic bands of a clean wall in our DFT code, with starts or steps proposed by the learned potential PET-MAD (132 atoms): 3,174 s on 16 vCPUs (AMD EPYC).", "PBEsol single points in our DFT code, with a search for lower electronic states (132 atoms): 323 s on 16 vCPUs (AMD EPYC)."]}